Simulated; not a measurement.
{"formula": "Y2Ni3ZnSi4", "space_group": "P-4m2", "property": "Bader charges", "method": {"name": "r²SCAN, with Bader's analysis of the density", "program": "our DFT code", "known_error": "In our tests on over 100 crystals, our DFT code's and VASP's mean charges of an element differed by 0.01 e in the median, and by about 0.3 e at most, in perchlorates, where our DFT code's match a calculation with all the electrons."}, "notes": ["Sites are numbered by element in the order of the structure's list, and are given only where an element's atoms differ by 0.05 e or more.", "A Bader charge is not an oxidation state: in a salt it's usually smaller, and in an alloy it also counts how the atoms share the space.", "Our own script averages the atoms' charges, and gives any maximum of the density on a bond between two like atoms of a non-metal or metalloid to those atoms.", "Electrons between the atoms, as in an electride, count as an atom's unless the density has a maximum there."], "values": {"mean_charges_e": {"Y": 1.72, "Ni": -0.88, "Zn": -0.04, "Si": -0.19}, "charges_of_unlike_sites_e": {"Ni1": -0.49, "Ni2": -1.07, "Si1": 0.14, "Si2": 0.13, "Si3": -0.52}, "mean_basin_volumes_Å3": {"Y": 14.4, "Ni": 15.0, "Zn": 13.8, "Si": 15.9}}, "structure": {"cell": {"a": 3.945, "c": 9.708}, "sites": [["Y", "2g", 0, 0.5, 0.2572], ["Ni", "1a", 0, 0, 0], ["Ni", "2g", 0, 0.5, 0.6211], ["Zn", "1b", 0.5, 0.5, 0], ["Si", "1c", 0.5, 0.5, 0.5], ["Si", "1d", 0, 0, 0.5], ["Si", "2g", 0, 0.5, 0.8563]], "relaxed_in": "r²SCAN", "starting_structure": "a calculated one from the Alexandria database"}, "ground_state": {"method": "r²SCAN", "program": "our DFT code", "energy_above_hull_meV_per_atom": 0, "magnetic_order": "none"}, "run_times": {"this_property": ["Our DFT code, r²SCAN single point with Bader charges (10 atoms, 588 k-points): 50 s on 4 vCPUs (AMD EPYC)."]}}